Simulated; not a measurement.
{"formula": "Zn3In2S6", "space_group": "P3m1", "property": "relaxed structure and ground state", "method": {"name": "r²SCAN+rVV10", "program": "dft", "in_general": "The crystal is relaxed with density functional theory in a plane-wave PAW code, using r²SCAN+rVV10, with spin. That is r²SCAN, a meta-GGA functional, with the nonlocal rVV10 term for dispersion forces. DFT starts from a learned potential's guess (PET-MAD or PET-OMat) where that lies near the starting structure, and from the starting structure too where the guess goes far. A few collinear magnetic orders are tried wherever a moment survives, and the relaxation keeps the starting symmetry unless such an order lowers it. All this is at 0 K, for perfectly ordered crystals, without zero-point energy, spin–orbit coupling or a Hubbard U."}, "structure": {"cell": {"a": 3.859, "c": 18.157}, "sites": [["Zn", "1a", 0, 0, 0], ["Zn", "1a", 0, 0, 0.4221], ["Zn", "1b", "1/3", "2/3", 0.5892], ["In", "1b", "1/3", "2/3", 0.1845], ["In", "1c", "2/3", "1/3", 0.7957], ["S", "1a", 0, 0, 0.2401], ["S", "1a", 0, 0, 0.556], ["S", "1a", 0, 0, 0.8764], ["S", "1b", "1/3", "2/3", 0.0461], ["S", "1b", "1/3", "2/3", 0.3847], ["S", "1b", "1/3", "2/3", 0.7232]], "relaxed_in": "r²SCAN+rVV10", "starting_structure": "a calculated one from the Materials Project", "before_relaxation": {"space_group": "P3m1", "cell": {"a": 3.906, "c": 18.784}, "sites": [["Zn", "1a", 0, 0, 0], ["Zn", "1a", 0, 0, 0.4266], ["Zn", "1b", "1/3", "2/3", 0.5981], ["In", "1b", "1/3", "2/3", 0.1764], ["In", "1c", "2/3", "1/3", 0.8028], ["S", "1a", 0, 0, 0.2313], ["S", "1a", 0, 0, 0.5636], ["S", "1a", 0, 0, 0.8804], ["S", "1b", "1/3", "2/3", 0.0429], ["S", "1b", "1/3", "2/3", 0.3894], ["S", "1b", "1/3", "2/3", 0.7323]]}}, "values": {"volume_Å3_per_atom": 21.29, "density_g_per_cm3": 4.38, "formation_energy_eV_per_atom": -0.809, "cohesive_energy_eV_per_atom": 3.43, "band_gap_eV": 0.32, "least_direct_gap_eV": 0.32, "magnetic_order": "none"}, "notes_on_the_results": {"notes": ["Relaxed Zn₃In₂S₆: space group P3m1, 11 atoms in the primitive cell, 21.29 Å³ per atom, 4.38 g/cm³", "Neighbours: Zn1, Zn2 and Zn3 have 4 S at 2.24 to 2.43 Å [ZnS₄ tetrahedron, angles 105 to 113°]. In1 has 4 S (3 at 2.45 and 1 at 2.51 Å) [InS₄ tetrahedron, angles 104 to 114°]. In2 has 6 S (3 at 2.59 and 3 at 2.67 Å) [InS₆ octahedron, angles 85 to 96°]. S1 has 3 In at 2.45 Å. S2 has 4 Zn (3 at 2.31 and 1 at 2.43 Å). S3 and S6 have 1 Zn at 2.24 to 2.43 Å and 3 In at 2.59 to 2.67 Å. S4 has 3 Zn at 2.38 Å and 1 In at 2.51 Å. S5 has 3 Zn at 2.33 Å. The shortest Zn–Zn distance is 3.76 Å and In–In 3.86 Å.", "The strongest bonds, judged by their lengths, form layers, and the shortest contact between those is Zn–S at 3.30 Å.", "DFT ends in this structure both from the starting structure and from a learned potential's guess.", "Formation energy: −0.809 eV per atom, from hcp Zn (space group P6_3/mmc), fcc In (space group Fm-3m) and orthorhombic S₈ (space group Fddd).", "Magnetism: no moments survive from a start with parallel spins.", "Band gap (r²SCAN+rVV10): 0.32 eV, direct, at Γ. The valence bands are as high at A, to within 0.01 eV."]}, "run_times": {"this_calculation": ["r²SCAN+rVV10 single point, 6 runs (11 atoms): from 12 s (98 k-points, light settings) to 21 s (200 k-points) on 4 vCPUs (Intel Xeon), summing to 1.8 min.", "r²SCAN+rVV10 relaxation, 3 runs (11 atoms): from 8 s (200 k-points, 2 steps) to 22 s (144 k-points, 8 steps) on 16 vCPUs, summing to 39 s.", "r²SCAN+rVV10 single point with band energies (11 atoms, 144 k-points, bands at 79 k-points): 7 s on 16 vCPUs (AMD EPYC).", "r²SCAN+rVV10 single point with band energies (11 atoms, 144 k-points, bands at 12 k-points): 15 s on 4 vCPUs (Intel Xeon).", "Together these used 21 vCPU-minutes."]}}